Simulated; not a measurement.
{"formula": "RbNpCl2F6", "space_group": "Immm", "property": "relaxed structure and formation energy", "method": {"name": "r²SCAN+rVV10", "program": "dft", "known_error": "On compounds of Pa to Cm in our tests, with or without rVV10, it missed over 50 measured formation enthalpies by 0.07 to 0.08 eV per atom and 147 volumes by 2.2% on average."}, "notes": ["The values with spin–orbit coupling rest on a further run, with no atom moved and the spins started along c. All the others leave it out. With Pa to Cm we haven't tested the coupling's effect on the formation energy against measurement, and it can differ much between functionals and between programs.", "The hull is built from a list of measured and predicted phases of these elements, in the same method. Most of those were relaxed by a learned potential and then loosely by DFT, which in a few left the potential's cell as it was.", "In our tests the cohesive energies of Th to Cm missed by up to 1 eV per atom.", "A label such as F1 counts that element's sites, in the structure's order.", "The formation energy is relative to bcc Rb, α-Np, Cl₂ molecules and F₂ molecules.", "Our list of phases has no other structure of this formula, so none was compared.", "A partly filled 5f shell has several states in r²SCAN, and a calculation can end in one that is up to 0.1 eV per atom above the lowest, with another gap and another ranking of the magnetic orders.", "The moments on neptunium are the spins alone, without the orbital moment, which opposes the spin and is usually as large or larger. The real moments on neptunium, and their order, may be quite different, or they may vanish.", "Neptunium has no stable isotope, so this crystal is radioactive.", "r²SCAN+rVV10 can choose the wrong magnetic order, or give one to a crystal that really has none."], "caution": "Some of these results are doubtful; see the notes after them.", "structure": {"cell": {"a": 6.371, "b": 7.842, "c": 9.573}, "sites": [["Rb", "2a", 0, 0, 0], ["Np", "2c", 0.5, 0.5, 0], ["Cl", "4j", 0.5, 0, 0.1044], ["F", "4i", 0, 0, 0.2816], ["F", "8n", 0.2633, 0.3215, 0]], "relaxed_in": "r²SCAN+rVV10", "before_relaxation": {"source": "a calculated one from the Alexandria database", "space_group": "Pmmn", "origin_choice": 2, "cell": {"a": 6.597, "b": 9.274, "c": 8.398}, "sites": [["Rb", "2a", 0.25, 0.25, 0.1664], ["Np", "2b", 0.25, 0.75, 0.2731], ["Cl", "4e", 0.25, 0.6423, 0.7625], ["F", "4e", 0.25, 0.5249, 0.2692], ["F", "4f", 0.5243, 0.25, 0.902], ["F", "4f", 0.525, 0.25, 0.5575]]}}, "values": {"formation_energy_eV_per_atom": -2.804, "energy_above_hull_meV_per_atom": 77, "cohesive_energy_eV_per_atom": 4.17, "band_gap_eV": 1.15, "gap_is_direct": true, "least_direct_gap_eV": 1.15, "density_g_per_cm3": 3.52, "volume_Å3_per_atom": 23.91, "magnetic_order": "ferromagnetic", "kind_of_order_is_decided_in_this_method": false, "net_moment_μB_per_formula_unit": 2.0, "formation_energy_with_spin_orbit_eV_per_atom": -2.824, "band_gap_with_spin_orbit_eV": 1.13, "dimensions_of_bonding": 3, "is_polar": false, "nearest_neighbours_Å": {"Cl–Cl": 2.0, "Np–F": 2.06, "Rb–F": 2.7}, "neighbours": {"Rb": "6 F (2 at 2.70 and 4 at 3.03 Å, the nearest two 180° apart) and 4 Cl at 3.34 Å", "Np": "6 F (4 at 2.06 and 2 at 2.09 Å) [NpF₆ octahedron, angles 86 to 94°]", "Cl": "1 Cl at 2.00 Å and 2 Rb at 3.34 Å", "F1": "1 Np at 2.09 Å and 1 Rb at 2.70 Å", "F2": "1 Np at 2.06 Å and 1 Rb at 3.03 Å"}, "lowest_mixture_of_other_formulas": [{"formula": "RbNpF6", "space_group": "R-3", "share_of_atoms": 0.8, "formation_energy_eV_per_atom": -3.55, "structure_is_from": "Alexandria"}, {"formula": "Cl2", "space_group": "Cmce", "share_of_atoms": 0.2, "formation_energy_eV_per_atom": -0.207, "structure_is_from": "the Materials Project"}], "energy_above_that_mixture_meV_per_atom": 77}, "notes_on_the_results": {"notes": ["DFT reaches this structure both by itself and after a learned potential has taken the relaxation's first steps. No distortion of lower symmetry was looked for, except any that an order of spins or orbitals brings, so the crystal may be unstable against one.", "The lowest orders that were compared lie within 1 meV per magnetic atom of each other, so in this method the crystal would order only below about 10 K, if at all, unless other pairs of spins couple more strongly.", "The crystal's relaxation began in space group Pmmn with 20 atoms in the primitive cell, and ended within 0.03 Å of the higher symmetry of space group Immm.", "The crystal's strongest bonds, judged by their lengths, formed layers before its relaxation, and now form a three-dimensional network. A bond that joins them, Rb–F, has shortened from 3.75 to 3.03 Å.", "The magnetic order is undecided, since the lowest states are too close to rank with confidence.", "The band gap is direct, at a point near k = (0.48, 0, 0). Both edges of the gap belong to the majority spin. The conduction bands are as low at the zone-boundary point k = (0.5, 0, 0.5), to within 0.01 eV. r²SCAN puts the filled 5f levels of neptunium too high and the empty ones too low, so the real gap may be much wider than r²SCAN's, as it was by 1.5 to 2 eV in our tests of three dioxides. Here k is in the reciprocal axes of the conventional cell."]}, "run_times": {"relaxation_and_ground_state": ["The learned potential PET-OMat, first guess at the structure, which DFT may not use (20 atoms): 15 s on 4 vCPUs (AMD EPYC).", "r²SCAN+rVV10 single point, 8 runs (20 atoms): from 37 s (24 k-points, light settings) to 2.0 min (24 k-points, spin-polarised, light settings) on 4 vCPUs (Intel Xeon), summing to 13 min.", "r²SCAN+rVV10 single point, 13 runs (spin-polarised): from 11 s (10 atoms, 160 k-points) to 6.4 min (20 atoms, 80 k-points) on 16 vCPUs, summing to 23 min.", "r²SCAN+rVV10 relaxation, 21 runs (spin-polarised): from 45 s (20 atoms, 24 k-points, 4 steps) to 15 min (40 atoms, 40 k-points, 5 steps) on 16 vCPUs, summing to 1.9 h.", "r²SCAN+rVV10 relaxation (20 atoms, 80 k-points, spin-polarised, 5 steps): 11 min on 32 vCPUs (Intel Xeon).", "r²SCAN+rVV10 single point with band energies, 3 runs (10 atoms, 160 k-points, spin-polarised): from 25 s to 37 s (both of those: bands at 54 k-points) on 16 vCPUs (Intel Xeon), summing to 91 s.", "r²SCAN+rVV10 single point with band energies, 2 runs (10 atoms, 3×3×3 k-mesh, bands at 14 k-points, spin-polarised): 60 to 84 s each on 4 vCPUs (Intel Xeon).", "r²SCAN+rVV10+SOC single point with band energies (10 atoms, 3×3×3 k-mesh, bands at 14 k-points): 94 s on 16 vCPUs (Intel Xeon).", "Together these used 44 vCPU-hours."]}}